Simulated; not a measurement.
{"formula": "MgCoZn", "space_group": "Imma", "property": "electric field gradients and quadrupole couplings", "method": {"name": "r²SCAN", "program": "dft", "known_error": "In our tests on 74 crystals, none a known magnet or with a U, 83 quadrupole couplings lay typically 10% from the measured ones, but small ones can be far off, and in four salts with nearly degenerate d orbitals Fe's Mössbauer splittings were mostly 1.6 to 3 times too large."}, "notes": ["The gradients are for atoms at rest. Vzz is the tensor's principal value of largest size. A coupling is the size of eQVzz/h, for the isotope's tabulated quadrupole moment Q (Stone, IAEA, INDC(NDS)-0833, 2021).", "The remaining notes are on the crystal's structure and ground state.", "r²SCAN can give a metal moments that are too large, or that the real one lacks, and can choose the wrong order."], "caution": "Some of these results are doubtful; see the notes after them.", "values": {"sites": {"Mg": {"Vzz_1e21_V_per_m2": 0.86, "asymmetry": 0.74, "isotope": "25Mg", "quadrupole_coupling_size_MHz": 4.14, "highest_NQR_line_MHz": 1.14}, "Co": {"Vzz_1e21_V_per_m2": 2.16, "asymmetry": 0.73, "Vzz_axis": "at 23° to its shortest bond (to Co)", "isotope": "59Co", "quadrupole_coupling_size_MHz": 22.0, "highest_NQR_line_MHz": 4.44}, "Zn": {"Vzz_1e21_V_per_m2": -9.43, "asymmetry": 0.44, "isotope": "67Zn", "quadrupole_coupling_size_MHz": 27.8, "highest_NQR_line_MHz": 8.06}}}, "structure": {"cell": {"a": 4.919, "b": 5.04, "c": 6.987}, "sites": [["Mg", "4e", 0, 0.25, 0.6165], ["Co", "4c", 0.25, 0.25, 0.25], ["Zn", "4a", 0, 0, 0]], "relaxed_in": "r²SCAN", "starting_structure": "a calculated one from the Materials Project"}, "ground_state": {"method": "r²SCAN", "program": "dft", "energy_above_hull_meV_per_atom": 0, "magnetic_order": "antiferromagnetic"}, "notes_on_the_results": {"notes": ["By Löwdin's projections, Co's d orbitals hold 8.01 electrons, and dxy + dx²−y² − (dxz + dyz)/2 − dz² is +0.17, with z along the axis of Vzz. These counts move charge from anions to cations, so they compare only between sites with like neighbours, and to about 0.03 electron. A positive imbalance makes Vzz more positive, but uneven p orbitals, which aren't counted, often outweigh it.", "At Mg and Zn, a coarser mesh of k-points may change the gradient by up to a quarter, or by 0.04 × 10²¹ V/m² where it is small.", "The gradients are those of the magnetic state, whose order, uneven filling of the orbitals or slight distortion can give a site a gradient or an asymmetry that the structure's symmetry forbids. Where it makes a site's atoms differ, the largest is given. Vzz runs from −0.67 to +0.86 at Mg and from −9.43 to −8.47 at Zn. An NQR line leaves out the hyperfine field of that order, which would split it.", "The remaining notes are on the crystal's structure and ground state.", "In its magnetic order, a distortion shifts atoms by up to 0.02 Å, which is averaged out in the structure that is given."]}, "run_times": {"this_property": ["r²SCAN single point with electric field gradients, 2 runs (24 atoms, spin-polarised): 62 s (270 k-points) and 92 s (616 k-points) on 16 vCPUs (AMD EPYC).", "r²SCAN single point (24 atoms, 256 k-points, spin-polarised): 78 s on 16 vCPUs (AMD EPYC).", "Together these used 62 vCPU-minutes."]}}